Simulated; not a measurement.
{"formula": "Sr2Fe(BO3)2", "space_group": "C2/m", "property": "relaxed structure and formation energy", "method": {"name": "r²SCAN+U (U = 2.5 eV on Fe)", "program": "dft", "known_error": "On oxides and halides with a U in our tests, it missed measured formation enthalpies by 0.03 eV per atom and volumes by 1% on average. Its competing phases and elements may have used one too. Put on one zero, their energies agreed within 0.13 meV per atom in nine of ten, but about one magnetic run in fifty ended in another state."}, "notes": ["A learned potential took the relaxation's first steps, and DFT finished it. No distortion of lower symmetry was looked for, except any that an order of spins or orbitals brings, so the crystal may be unstable against one.", "The hull is built from a list of measured and predicted phases of these elements, in the same method. Most of those were relaxed by a learned potential and then loosely by DFT, which in a few left the potential's cell as it was.", "The energies of the metals with a U, and of O₂, F₂ and Cl₂, each have a shift that is fitted to measured formation enthalpies.", "A label such as O1 counts that element's sites, in the structure's order.", "The formation energy is relative to fcc Sr (ferromagnetic in r²SCAN, unlike the real metal; the moments lower that metal by about 8 meV per Sr atom), Fe's fitted energy, α-rhombohedral B and O₂'s fitted energy.", "Our list of phases has no other structure of this formula, so none was compared.", "Its gap is called direct or indirect in the zone of the magnetic cell, which is twice as large as the crystal's primitive cell and folds its bands.", "In our tests on oxides, the gap in r²SCAN with a U missed measured ones by 0.5 eV on average, and was about as often too wide as too narrow.", "r²SCAN+U can choose the wrong magnetic order, or give one to a crystal that really has none."], "caution": "Some of these results are doubtful; see the notes after them.", "structure": {"cell": {"a": 9.216, "b": 5.114, "c": 6.188, "beta": 118.74}, "sites": [["Sr", "4i", 0.2085, 0, 0.69], ["Fe", "2a", 0, 0, 0], ["B", "4i", 0.4449, 0, 0.2406], ["O", "4i", 0.2786, 0, 0.161], ["O", "8j", 0.0319, 0.2678, 0.2785]], "relaxed_in": "r²SCAN+U (U = 2.5 eV on Fe)", "before_relaxation": {"source": "a calculated one from the Alexandria database", "space_group": "C2/m", "cell": {"a": 9.211, "b": 5.231, "c": 6.172, "beta": 117.55}, "sites": [["Sr", "4i", 0.206, 0, 0.6872], ["Fe", "2a", 0, 0, 0], ["B", "4i", 0.4447, 0, 0.2381], ["O", "4i", 0.2783, 0, 0.159], ["O", "8j", 0.0323, 0.2713, 0.2757]]}}, "values": {"formation_energy_eV_per_atom": -2.821, "energy_above_hull_meV_per_atom": 0, "band_gap_eV": 3.04, "gap_is_direct": false, "least_direct_gap_eV": 3.22, "density_g_per_cm3": 4.53, "volume_Å3_per_atom": 11.62, "magnetic_order": "antiferromagnetic", "kind_of_order_is_decided_in_this_method": true, "net_moment_μB_per_formula_unit": 0.0, "dimensions_of_bonding": 3, "is_polar": false, "nearest_neighbours_Å": {"B–O": 1.37, "Fe–O": 2.11, "Sr–O": 2.59}, "neighbours": {"Sr": "9 O at 2.59 to 2.70 Å", "Fe": "6 O (4 at 2.11 and 2 at 2.26 Å) [FeO₆ octahedron, angles 81 to 99°]", "B": "3 O (1 at 1.37 and 2 at 1.39 Å)", "O1": "1 B at 1.37 Å, 1 Fe at 2.26 Å (B–O–Fe 176°) and 3 Sr (1 at 2.66 and 2 at 2.70 Å)", "O2": "1 B at 1.39 Å, 1 Fe at 2.11 Å (B–O–Fe 125°) and 3 Sr (1 at 2.59, 1 at 2.65 and 1 at 2.69 Å)"}, "shortest_distances_of_other_pairs_Å": {"Sr–B": 3.01, "Sr–Fe": 3.3, "Sr–Sr": 3.41}, "lowest_mixture_of_other_formulas": [{"formula": "Sr3(BO3)2", "space_group": "R-3c", "share_of_atoms": 0.571, "formation_energy_eV_per_atom": -3.178, "structure_is_from": "the Materials Project"}, {"formula": "Fe3O2(BO3)", "space_group": "Pbam", "share_of_atoms": 0.234, "formation_energy_eV_per_atom": -1.913, "structure_is_from": "the Materials Project"}, {"formula": "SrB2O4", "space_group": "P2_1/c", "share_of_atoms": 0.182, "formation_energy_eV_per_atom": -3.008, "structure_is_by_analogy": true}, {"formula": "Fe", "share_of_atoms": 0.013}], "energy_above_that_mixture_meV_per_atom": -11}, "notes_on_the_results": {"notes": ["Through its 9 O, Sr shares faces with 1 Sr and 1 Fe, edges with 4 Sr, 3 Fe and 3 B, and corners with 6 Sr and 3 B. Through its 6 O, Fe shares faces with 2 Sr, edges with 6 Sr, and corners with 6 B. Through its 3 O, B shares edges with 3 Sr, and corners with 3 Sr and 3 Fe.", "The SrB₂O₄ in the mixture lies 7 meV per atom below a measured form, which is in space group Pbcn (COD 2004652).", "The lowest calculated mixture of competing phases rests on the fitted energy of Fe, with which that metal's compounds are usually off by 0.1 eV for each of its atoms, and seldom by over 0.3. Alloys and other metal-rich compounds of Fe are left out in r²SCAN+U, and one of them might lower the mixture.", "Occupations of the d shells' natural orbitals, out of 1 for each spin, with U = 2.5 eV on Fe: Fe, majority 1.00 × 3, 0.99 × 2 and minority 0.99, 0.12, 0.07, 0.04, 0.03.", "The electrons with a U may settle in several states, and this is the lowest that a search found in this cell."]}, "run_times": {"relaxation_and_ground_state": ["The learned potential PET-OMat, first guess at the structure, which DFT may not use (11 atoms): 12 s on 4 vCPUs (AMD EPYC).", "r²SCAN+U single point, 2 runs (11 atoms, 72 k-points, spin-polarised): 20 to 22 s each on 4 vCPUs (AMD EPYC).", "r²SCAN+U search for the lowest filling of the orbitals, 2 runs (spin-polarised, light settings): 18 s (22 atoms, 12 k-points) and 98 s (11 atoms, 3×3×3 k-mesh) on 4 vCPUs (AMD EPYC).", "r²SCAN+U single point, 10 runs: from 11 s (11 atoms, 72 k-points, light settings) to 22 s (22 atoms, 24 k-points, spin-polarised, light settings) on 4 vCPUs (AMD EPYC), summing to 2.6 min.", "r²SCAN+U single point, 7 runs (spin-polarised): from 7 s (22 atoms, 50 k-points, light settings) to 45 s (22 atoms, 150 k-points) on 16 vCPUs (AMD EPYC), summing to 1.8 min.", "r²SCAN+U relaxation (11 atoms, 72 k-points, spin-polarised, 6 steps): 13 s on 16 vCPUs (AMD EPYC).", "r²SCAN+U single point with band energies, 2 runs (22 atoms, 150 k-points, spin-polarised): 43 s (bands at 29 k-points) and 59 s (bands at 144 k-points) on 16 vCPUs (AMD EPYC).", "Together these used 81 vCPU-minutes."]}}